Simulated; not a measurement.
{"formula": "Ca2HfO4", "space_group": "Pbam", "property": "point defect", "of": {"defect": "interstitial Ca"}, "method": {"name": "r²SCAN supercell at one k-point, searched from several starting structures in PBEsol, relaxed in VASP, given its energies by single points in our DFT code, corrected for its size, and set against HSE06's band edges", "program": "VASP 6.6.1 for the supercells' structures, with our DFT code for their energies, our DFT code for the band edges and the permittivity, and pydefect 0.10.1 for the correction", "known_error": "This sort of defect wasn't checked systematically, but donors' levels deeper than 0.1 eV were 0.4 eV from measured ones on average, and anion vacancies' 0.6 eV; formation energies were 0.5 eV off for Schottky and Frenkel pairs, nearly all in halides, and a like calculation of neutral oxygen vacancies was 0.8 eV off. All those tests but the oxygen vacancies' had VASP's energies for the supercells, and not our DFT code's. The cells weren't relaxed again in our DFT code, which would usually change the energies only slightly. A capture's relaxation and emission peak are more sensitive to that."}, "notes": ["Charges from +2 to 0 were calculated, in a supercell of 84 atoms whose images lie 11.3 Å apart. There, at one mean-value k-point, away from Γ, VASP relaxed seven defect structures with PBEsol, and then, with r²SCAN, the best at each charge that the defect held. A relaxation stops, often at its first step in the second functional, once it is predicted to gain under 4 meV more in the first or 8 meV in the second, and that gain is counted. One that runs out of steps may have up to 50 meV left. The size correction (after Kumagai and Oba) uses a static permittivity of 12 to 23 by axis.", "Only its likeliest places were calculated, so a lower one may have been missed. Only the nearest neighbours are listed, so longer bonds may be left out. HSE06 often makes so wide a gap too narrow, by a few tenths of an eV or, in the widest, by over 2 eV, so levels may lie further from one edge or both than is given, and one just inside the true gap may be missed. The edges' error also passes into the formation energies of charged states, and of those with a shallow or localised carrier.", "The remaining notes are on the crystal's structure and ground state.", "The gap in r²SCAN is typically 20 to 30% too narrow, by our tests."], "caution": "Some of these results are doubtful; see the notes after them.", "values": {"host_band_gap_eV": 5.47, "stable_charges": [2, 1, 0], "further_charges_may_be_stable": true, "transition_levels": [{"charges": "+2/+1", "above_valence_band_eV": 4.45, "below_conduction_band_eV": 1.02, "kind": "electron localised at the defect"}, {"charges": "+1/0", "above_valence_band_eV": null, "below_conduction_band_eV": null}], "formation_energy_with_fermi_level_at_valence_band_top_eV": {"+2": -4.49, "+1": -0.04, "0": 5.21}, "formation_energy_with_fermi_level_in_mid_gap_eV": 0.98, "growth_for_these_energies": {"favours_the_defect": "most", "chemical_potentials_from_elements_at_0_K_eV": {"Ca": -0.52}, "in_equilibrium_with": ["elemental Hf", "solid CaO from the Materials Project", "solid CaHfO₃ from the Materials Project"]}, "opposite_growth": {"chemical_potentials_from_elements_at_0_K_eV": {"Ca": -5.34}, "in_equilibrium_with": ["O₂ gas at 1000 K and 1 bar", "solid CaO from the Materials Project"], "adds_to_formation_energy_eV": 4.82}, "unpaired_electrons": {"+2": 0, "+1": 1, "0": 0}, "capture_of_a_carrier": {"charge_before": 1, "captures": "hole", "zero_phonon_line_eV": 4.45, "relaxation_energy_eV": 1.12, "mean_phonon_energy_meV": 58, "huang_rhys_factor": null, "classical_barrier_to_nonradiative_capture_eV": 2.48, "emission_peak_if_radiative_eV": 3.33, "emission_width_at_300_K_eV": 0.67}}, "structure": {"cell": {"a": 5.709, "b": 9.847, "c": 3.263}, "sites": [["Ca", "4g", 0.0668, 0.3195, 0], ["Hf", "2b", 0, 0, 0.5], ["O", "4g", 0.2278, 0.0444, 0], ["O", "4h", 0.1378, 0.8065, 0.5]], "relaxed_in": "r²SCAN", "starting_structure": "a calculated one from the Materials Project"}, "ground_state": {"method": "r²SCAN", "program": "our DFT code", "energy_above_hull_meV_per_atom": 3, "magnetic_order": "none"}, "notes_on_the_results": {"notes": ["Aligned by the mean electrostatic potential, HSE06's valence-band top lies 0.73 eV below r²SCAN's, and its conduction-band bottom 0.34 eV above r²SCAN's, whose gap is 4.40 eV with the supercell's settings. These values leave out spin–orbit coupling, which hardly changes the ground state's gap. Unless it is said below, a deep level stays put while those edges move, so its depth changes by that edge's shift.", "The formation energies and levels are from single points in our DFT code with r²SCAN, at the same k-point, on the structures that VASP relaxed: the perfect cell's and the defect's at charges of +2, +1 and 0, and also as the trapped electron distorts it. The elements' energies are our DFT code's too, as the chemical potentials are. The structures, the spins, the orbitals that decide which states count and the relaxation that follows a capture are VASP's. So are r²SCAN's own gap and band edges above, and the energy by which the perfect crystal traps a carrier, which therefore compares only roughly with the energies here.", "At the level (+2/+1) the electron is localised on a single Hf (one with 6 O neighbours). Its energy is taken from the orbital that it fills, in the distorted cell with that orbital empty, since r²SCAN would spread it out, and moves with the conduction-band bottom from r²SCAN to HSE06. The level (+1/0) isn't settled, since if the localised electron comes out too deep, it comes out too near the conduction band. The crossing (+2/0) doesn't depend on that, and lies 4.85 eV above the valence-band top.", "At a charge of +2, it has 5 O at 2.26 to 2.64 Å and 2 Ca at 2.72 Å. At a charge of 0, it has 5 O at 2.16 to 2.58 Å, and one Hf atom has moved 1.1 Å away from it. At a charge of +1 the defect has the localised electron. 54% of its orbital is on one Hf, with 7% on one Ca nearby. The Hf's 6 bonds to O, of 2.03 to 2.22 Å, change by between −0.02 and +0.23 Å. Farther out, one Ca at 3.02 Å moves most, by 0.48 Å.", "These energies put the crystal 3 meV per atom above its competing phases of other formulas, which is within the functional's error, so it is taken as level with them, which narrows the chemical potentials' range or fixes them. From its element at 0 K, whatever else that would form, it costs 0.52 eV less.", "At a charge of +1 the defect can capture a hole from the valence-band top, which frees 4.45 eV. The atoms then move, and give 1.12 eV to phonons, so the emission peaks at 3.33 eV. Of that relaxation, 0.36 eV is the correction for the cell's size, mostly for the ions' polarisation beyond it. The motion and its forces are only those within the cell. By the forces that set off that motion, the phonons' mean energy is 58 meV, and so the Huang–Rhys factor is 19. That makes the band 0.60 eV wide at half its height in the cold, and 0.67 eV at 300 K. The two states' parabolas cross 2.5 eV up, which is the classical barrier to capture without light. Any error in HSE06's gap passes into these energies. Stiff modes rule the phonons' mean energy, and far softer ones may rule the atoms' motion, so that Huang–Rhys factor can't be trusted. The hole is taken from its band's edge, though by this method it first traps itself in this crystal, by 0.45 eV, which would lower the zero-phonon line by as much. In our tests in GaN, this method's emission peaks were 0.15 to 0.9 eV too low.", "No run was made at a negative charge, since the search stops where PBEsol shows no level of the defect's own for more electrons, so such a state isn't ruled out.", "These numbers aren't settled, and are only for information. Counted from the valence-band top, the runs put the level (+1/0) at 5.25 eV.", "O₂ is taken as no richer than at 1000 K and 1 bar, and all else is at 0 K. With the Fermi level less than 2.24 eV above the valence-band top its energy is below zero, so it would form until it had pushed the Fermi level back.", "The remaining notes are on the crystal's structure and ground state.", "Learned potentials relaxed some other structures of this formula and put them higher, and DFT didn't calculate them, so one may still be lower."]}, "run_times": {"this_property": ["Our DFT code, r²SCAN single point, 6 runs: from 6 s (14 atoms, 60 k-points) to 64 s (85 atoms, 1 k-point, spin-polarised, charged cell) on 4 vCPUs, summing to 3.6 min.", "Our DFT code, HSE06 single point with band energies (14 atoms, 30 k-points, bands at 2 k-points): 39 s on 16 vCPUs (AMD EPYC).", "Our DFT code, r²SCAN single point with band energies, 2 runs (14 atoms, 135 k-points): 11 s (bands at 4 k-points) and 33 s (bands at 16 k-points) on 4 vCPUs.", "Our DFT code, r²SCAN DFPT Γ-point phonons, permittivity and Born charges with their ground state (14 atoms, 60 k-points, further k-points of its own for the field's response): 1.9 min on 4 vCPUs (Intel Xeon 6975P-C).", "pydefect, finite-size charge corrections, 16 runs: 2 to 4 s each on 4 vCPUs, summing to 43 s.", "Its runs, timed or not, include those on the perfect crystal, and any on an element, but not those behind its hull of competing phases."]}}